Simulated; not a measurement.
{"formula": "CeScBr5", "space_group": "P2_1/m", "property": "electric field gradients and quadrupole couplings", "method": {"name": "r²SCAN+rVV10", "program": "dft", "known_error": "In our tests on 74 crystals, none a known magnet or with a U, 83 quadrupole couplings lay typically 10% from the measured ones, but small ones can be far off, and in four salts with nearly degenerate d orbitals Fe's Mössbauer splittings were mostly 1.6 to 3 times too large."}, "notes": ["The gradients are for atoms at rest. Vzz is the tensor's principal value of largest size. A coupling is the size of eQVzz/h, for the isotope's tabulated quadrupole moment Q (Stone, IAEA, INDC(NDS)-0833, 2021). A site's number counts its element's sites in the structure's order.", "Spin–orbit coupling is left out, which can move the gradients at and beside Ce. In our tests it moved some heavy elements' by next to nothing, and Bi's in Bi₂Se₃ by over half.", "The gradients are those of the magnetic state, whose order, uneven filling of the orbitals or slight distortion can give a site a gradient or an asymmetry that the structure's symmetry forbids. Where it makes a site's atoms differ, the largest is given. An NQR line leaves out the hyperfine field of that order, which would split it.", "The remaining notes are on the crystal's structure and ground state.", "r²SCAN leaves the 4f electron of trivalent Ce at the Fermi level, which can make an insulator a metal. A partly filled 4f shell has several states in r²SCAN, and a calculation can end in one that is up to 0.1 eV per atom above the lowest.", "Beside the open 4f shell of trivalent Ce, Eu or Yb, the gap in r²SCAN+rVV10 usually opens at the 4f levels, and was 4 to 8 times too narrow in our tests on five oxides.", "r²SCAN+rVV10 can choose the wrong magnetic order, or give one to a crystal that really has none."], "caution": "Some of these results are doubtful; see the notes after them.", "structure": {"cell": {"a": 7.609, "b": 4.019, "c": 13.049, "beta": 88.9}, "sites": [["Ce", "2e", 0.0583, 0.25, 0.1679], ["Sc", "2e", 0.5769, 0.25, 0.6486], ["Br", "2e", 0.1724, 0.25, 0.9342], ["Br", "2e", 0.3188, 0.25, 0.4852], ["Br", "2e", 0.6495, 0.25, 0.2871], ["Br", "2e", 0.6447, 0.25, 0.8585], ["Br", "2e", 0.947, 0.25, 0.6606]], "relaxed_in": "r²SCAN+rVV10", "starting_structure": "a calculated one from the Alexandria database"}, "values": {"sites": {"Ce": {"Vzz_1e21_V_per_m2": null}, "Sc": {"Vzz_1e21_V_per_m2": 1.19, "asymmetry": 0.33, "isotope": "45Sc", "quadrupole_coupling_size_MHz": 6.35, "highest_NQR_line_MHz": 1.35}, "Br1": {"Vzz_1e21_V_per_m2": 5.73, "asymmetry": 0.8, "Vzz_axis": "at 50° to its shortest bond (to Ce)", "isotope": "79Br", "quadrupole_coupling_size_MHz": 42.8, "highest_NQR_line_MHz": 23.6}, "Br2": {"Vzz_1e21_V_per_m2": -12.5, "asymmetry": 0.41, "Vzz_axis": "at 71° to its shortest bond (to Sc)", "isotope": "79Br", "quadrupole_coupling_size_MHz": 93.3, "highest_NQR_line_MHz": 47.9}, "Br3": {"Vzz_1e21_V_per_m2": -20.3, "asymmetry": 0.21, "Vzz_axis": "at 88° to its shortest bond (to Sc)", "isotope": "79Br", "quadrupole_coupling_size_MHz": 152, "highest_NQR_line_MHz": 76.5}, "Br4": {"Vzz_1e21_V_per_m2": 5.34, "asymmetry": 0.66, "Vzz_axis": "at 23° to its shortest bond (to Sc)", "isotope": "79Br", "quadrupole_coupling_size_MHz": 39.9, "highest_NQR_line_MHz": 21.3}, "Br5": {"Vzz_1e21_V_per_m2": 5.55, "asymmetry": 0.73, "Vzz_axis": "at 22° to its shortest bond (to Sc)", "isotope": "79Br", "quadrupole_coupling_size_MHz": 41.4, "highest_NQR_line_MHz": 22.5}}}, "ground_state": {"method": "r²SCAN+rVV10", "program": "dft", "energy_above_hull_meV_per_atom": 49, "magnetic_order": "ferromagnetic", "kind_of_order_is_decided_in_this_method": false}, "notes_on_the_results": {"notes": ["In 10²¹ V/m², Vzz comes out as +4.88 (asymmetry 0.63) at Ce. That isn't given as a value, since the f shell may be partly filled, and this calculation can't be relied on for which of its orbitals are filled.", "By Löwdin's projections, Br1's p orbital along the axis of Vzz holds 1.75 electrons, and the two across it 1.80 each on average; Br2's p orbital along the axis of Vzz holds 1.86 electrons, and the two across it 1.78 each on average; Br3's p orbital along the axis of Vzz holds 1.92 electrons, and the two across it 1.77 each on average. These counts move charge from anions to cations, so they compare only between sites with like neighbours, and to about 0.03 electron. In our tests an imbalance of under 0.2 electron followed the gradient poorly.", "Where the asymmetry is near 1, Vzz's sign and axis say little.", "The remaining notes are on the crystal's structure and ground state.", "The crystal's strongest bonds, judged by their lengths, formed layers before its relaxation, and now form a three-dimensional network.", "The magnetic order is undecided, since the lowest states are too close to rank with confidence."]}, "run_times": {"this_property": ["r²SCAN+rVV10 single point with electric field gradients (14 atoms, 100 k-points, spin-polarised): 66 s on 16 vCPUs (AMD EPYC).", "r²SCAN+rVV10 single point (14 atoms, 100 k-points, spin-polarised): 2.0 min on 16 vCPUs (Intel Xeon).", "Together these used 50 vCPU-minutes."]}}